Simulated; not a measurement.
{"material": "amorphous Sb₃₉Ge₂₂Se₃₉", "nominal_atomic_percent": {"Ge": 22.0, "Sb": 39.0, "Se": 39.0}, "how_its_cells_were_made": "A learned potential (a NEP) cooled 6 melts of about 100 atoms (starting temperature 1200 K) at 0.7 K/ps, under 0.3 GPa, and another, PET-MAD, annealed them. VASP, in r²SCAN+rVV10 without spin, then relaxed each glass's atoms and volume at 0 K. The melts were cooled under a load, which was chosen to bring six trial glasses near their measured densities. So fast a quench leaves more disorder than a real glass has, and the composition may really crystallise or unmix.", "cells": 6, "density": {"method": "The volume that VASP's r²SCAN+rVV10 gave after the learned potential's quench.", "known_error": "It was about 4% under the measured density in 32 chalcogenide glasses and films.", "g_per_cm3": 5.29}, "thermal_conductivity": {"method": "Calculated by the harmonic theory of Allen and Feldman, in r²SCAN+rVV10 without spin, by our plane-wave PAW DFT code. That relaxed each cell's atoms again at its volume, to 0.003 eV/Å, and found its force constants by perturbation theory, at 300 eV and Γ. They were interpolated to 4×4×4 wavevectors, with the long-ranged forces of the Born charges. Those forces are left out in cells 1, 2, 3, 4 and 5, where the filled and empty levels at that k-point, which may be a defect's, lie within 0.5 eV, and the levels there are smeared by 0.05 eV. A mode's diffusivity sums its couplings to the others by the heat flux, and we gave that sum's delta function a Gaussian's standard deviation of 0.35 to 0.37 meV, which is four spacings of the lower half of the modes. The modes have Bose–Einstein statistics, and the structure is frozen at every temperature. Anharmonicity, the long free paths of sound waves, any electrons' heat and a film's interfaces are left out.", "known_error": "It usually reads low, and it failed its check on changes. For about 35 chalcogenide glasses and films at room temperature, it gave a median of about 0.75 of the measured value, and 0.6 to 1.15 for eight in ten. Most bulk selenides read about 0.7, as did Ge₂Sb₂Te₅, the best-measured film, while one laboratory's films and two Te-rich glasses mostly read high. It followed the changes among bulk Ge–Ga–Se glasses, but among like tellurides it did worse than assuming none. Other temperatures are unchecked, and many such glasses soften or crystallise below 600 K.", "numerical_tests": "In tests on about ten chalcogenide cells, another k-point moved the value at 300 K by up to 4%, and the recommended 500 eV by about 1% at most. Leaving out the Born charges' forces lowered it by 2 to 6%. VASP's force constants, with our own sum, gave 7% more in one cell. Twice the atoms moved GeSe₂'s by −1 ± 3%.", "at_300_k_w_per_m_k": 0.154, "its_standard_error_over_the_cells": 0.003, "by_cell_at_300_k_w_per_m_k": {"1": 0.156, "2": 0.144, "3": 0.162, "4": 0.163, "5": 0.154, "6": 0.147}, "thermal_diffusivity_at_300_k_mm2_per_s": 0.115, "by_temperature_w_per_m_k": {"100 K": 0.142, "150 K": 0.149, "200 K": 0.152, "250 K": 0.154, "300 K": 0.154, "400 K": 0.155, "500 K": 0.156, "600 K": 0.156}}, "minimum_thermal_conductivity": {"method": "Cahill and Pohl's formula, for comparison, with the speeds of sound from Voigt's averages of VASP's r²SCAN+rVV10 elastic constants. For those a learned potential proposed how the ions follow a strain.", "known_error": "It reads high. For about 35 chalcogenides, the value at 300 K was a median 1.3 times the measured one, and 1.1 to 2.1 for eight in ten. Such cells' Young's moduli average about 14% under the measured ones, so the speeds are probably a little low.", "longitudinal_and_transverse_speeds_km_per_s": [2.52, 1.39], "at_300_k_w_per_m_k": 0.3, "at_high_temperature_w_per_m_k": 0.31}, "thermodynamics": {"method": "Our harmonic sums over the same r²SCAN+rVV10 modes of our DFT code, at constant volume.", "known_error": "They weren't checked against measurements. They leave out anharmonicity, expansion, the glass transition and the configurational entropy.", "heat_capacity_j_per_g_k": {"100 K": 0.198, "150 K": 0.229, "200 K": 0.243, "250 K": 0.25, "300 K": 0.255, "400 K": 0.259, "500 K": 0.261, "600 K": 0.262}, "vibrational_entropy_at_300_k_j_per_k_and_mole_of_atoms": 43.5, "zero_point_energy_mev_per_atom": 23.2}, "vibrations": {"method": "Our sums over the same harmonic r²SCAN+rVV10 modes and Allen–Feldman diffusivities of our DFT code, with the cells pooled. A participation ratio is 1 where all atoms share a mode's energy equally.", "known_error": "They weren't checked against measurements. In four cells of various glasses, VASP's wavenumbers agreed within about 5 cm⁻¹ (root mean square). So small a cell describes the lowest band poorly, and overstates a localised mode's participation ratio.", "columns": ["per cent of the modes", "their mean diffusivity in mm²/s", "per cent of the conductivity at 300 K", "their mean participation ratio at Γ", "per cent of the infrared intensity at Γ, by the Born charges of cell 6"], "by_wavenumber_per_cm": {"0 to 20": [2.0, 0.535, 9.6, 0.35, 0.3], "20 to 40": [8.9, 0.304, 24.3, 0.47, 3.0], "40 to 60": [12.2, 0.209, 23.1, 0.48, 4.0], "60 to 80": [12.9, 0.159, 18.4, 0.48, 6.2], "80 to 100": [10.6, 0.114, 10.8, 0.4, 5.7], "100 to 120": [6.2, 0.069, 3.8, 0.28, 4.0], "120 to 140": [5.4, 0.04, 1.9, 0.2, 4.8], "140 to 160": [9.1, 0.032, 2.6, 0.18, 6.6], "160 to 180": [7.5, 0.032, 2.0, 0.16, 11.8], "180 to 200": [6.9, 0.028, 1.6, 0.13, 15.6], "200 to 220": [6.7, 0.019, 1.1, 0.11, 13.8], "220 to 240": [3.9, 0.012, 0.4, 0.07, 6.6], "240 to 260": [3.5, 0.012, 0.3, 0.07, 8.7], "260 to 280": [2.4, 0.004, 0.1, 0.04, 4.5], "280 to 300": [1.7, 0.005, 0.1, 0.04, 4.2], "300 to 320": [0.1, 0.0, 0.0, 0.02, 0.0]}}, "run_times": ["r²SCAN+rVV10 relaxation, perturbation theory and Allen–Feldman sums in our DFT code, 5 runs (98 to 102 atoms): 818 to 1,096 s each on 16 vCPUs (AMD EPYC).", "r²SCAN+rVV10 relaxation, perturbation theory with a field and Allen–Feldman sums in our DFT code (102 atoms): 1,162 s on 16 vCPUs (AMD EPYC)."]}